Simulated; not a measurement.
{"formula": "Ba2LuCu3O6", "space_group": "P4/mmm", "property": "electric field gradients and quadrupole couplings", "method": {"name": "r²SCAN+U (U = 3 eV on Cu)", "program": "dft", "known_error": "In our tests on 74 crystals, none a known magnet or with a U, 83 quadrupole couplings lay typically 10% from the measured ones, but small ones can be far off, and in four salts with nearly degenerate d orbitals Fe's Mössbauer splittings were mostly 1.6 to 3 times too large."}, "notes": ["The gradients are for atoms at rest. Vzz is the tensor's principal value of largest size. A coupling is the size of eQVzz/h, for the isotope's tabulated quadrupole moment Q (Stone, IAEA, INDC(NDS)-0833, 2021). A site's number counts its element's sites in the structure's order.", "Spin–orbit coupling is left out, which can move the gradients at and beside Lu. In our tests it moved some heavy elements' by next to nothing, and Bi's in Bi₂Se₃ by over half.", "The gradients are those of the magnetic state, whose order, uneven filling of the orbitals or slight distortion can give a site a gradient or an asymmetry that the structure's symmetry forbids. Where it makes a site's atoms differ, the largest is given. An NQR line leaves out the hyperfine field of that order, which would split it.", "The remaining notes are on the crystal's structure and ground state.", "In our tests on ten oxides and oxychlorides of divalent Cu, the gap in r²SCAN with a U missed measured ones by 0.4 eV on average, and was from 1.0 too narrow to 0.4 too wide.", "r²SCAN+U can choose the wrong magnetic order, or give one to a crystal that really has none."], "caution": "The crystal's structure or ground state is in some doubt; see the notes after the results.", "values": {"sites": {"Ba": {"Vzz_1e21_V_per_m2": 14.4, "asymmetry": 0.0, "isotope": "137Ba", "quadrupole_coupling_size_MHz": 82.0, "highest_NQR_line_MHz": 41.0}, "Lu": {"Vzz_1e21_V_per_m2": -1.96, "asymmetry": 0.0, "isotope": "175Lu", "quadrupole_coupling_size_MHz": 166, "highest_NQR_line_MHz": 35.5}, "Cu1": {"Vzz_1e21_V_per_m2": -12.3, "asymmetry": 0.0, "Vzz_axis": "along c (towards a neighbouring O)", "isotope": "63Cu", "quadrupole_coupling_size_MHz": 65.5, "highest_NQR_line_MHz": 32.7}, "Cu2": {"Vzz_1e21_V_per_m2": -7.86, "asymmetry": 0.0, "Vzz_axis": "along c", "isotope": "63Cu", "quadrupole_coupling_size_MHz": 41.8, "highest_NQR_line_MHz": 20.9}, "O1": {"Vzz_1e21_V_per_m2": 7.47, "asymmetry": 0.0, "isotope": "17O", "quadrupole_coupling_size_MHz": 4.63, "highest_NQR_line_MHz": 1.39}, "O2": {"Vzz_1e21_V_per_m2": 9.36, "asymmetry": 0.17, "isotope": "17O", "quadrupole_coupling_size_MHz": 5.79, "highest_NQR_line_MHz": 1.73}}}, "structure": {"cell": {"a": 3.836, "c": 11.857}, "sites": [["Ba", "2g", 0, 0, 0.304], ["Lu", "1a", 0, 0, 0], ["Cu", "1d", 0.5, 0.5, 0.5], ["Cu", "2h", 0.5, 0.5, 0.1346], ["O", "2h", 0.5, 0.5, 0.3472], ["O", "4i", 0, 0.5, 0.1172]], "relaxed_in": "r²SCAN+U (U = 3 eV on Cu)", "starting_structure": "a measured one from the Crystallography Open Database"}, "ground_state": {"method": "r²SCAN+U", "program": "dft", "energy_above_hull_meV_per_atom": 4, "magnetic_order": "antiferromagnetic"}, "notes_on_the_results": {"notes": ["By Löwdin's projections, Cu1's d orbitals hold 9.64 electrons, and dxy + dx²−y² − (dxz + dyz)/2 − dz² is +0.30, with z along the axis of Vzz; Cu2's d orbitals hold 9.33 electrons, and dxy + dx²−y² − (dxz + dyz)/2 − dz² is −0.55, with z along the axis of Vzz. These counts move charge from anions to cations, so they compare only between sites with like neighbours, and to about 0.03 electron. A positive imbalance makes Vzz more positive, but uneven p orbitals, which aren't counted, often outweigh it.", "The remaining notes are on the crystal's structure and ground state.", "The electrons with a U may settle in several states, and this is the lowest that a search found in this cell."]}, "run_times": {"this_property": ["r²SCAN+U single point with electric field gradients (24 atoms, 100 k-points, spin-polarised): 20 s on 16 vCPUs (AMD EPYC).", "r²SCAN+U single point (24 atoms, 100 k-points, spin-polarised): 28 s on 16 vCPUs (AMD EPYC).", "Together these used 13 vCPU-minutes."]}}